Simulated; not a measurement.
{"formula": "LaPS4", "space_group": "I4_1/acd", "property": "electronic permittivity and Born charges", "method": {"name": "HSE06 perturbation theory, with the ions held, on the structure from r²SCAN+rVV10", "program": "dft", "known_error": "In our tests of HSE06 on 19 crystals without moments, the electronic permittivity was typically 2% from the measured one, and at worst 35% too low."}, "notes": ["Those differ slightly, which adds to the error of any difference between the runs, and can by itself fail a check.", "The indices and the reflectance, at normal incidence, hold well below the gap and above the vibrations, and the polarisability is by Clausius and Mossotti's relation. A single permittivity is a mean over directions, and the single index and the reflectance follow from the mean electronic permittivity. The principal indices are listed lowest first, and the birefringence is their spread.", "Tensors have x along a and y in the plane of a and b, and a Born tensor is that of the atom at its site's listed position, with a row for each direction of the field. An element's sites are numbered in the structure's order.", "The structure's stability wasn't tested in HSE06.", "The remaining notes are on the crystal's structure and ground state.", "The gap in r²SCAN+rVV10 is typically 20 to 30% too narrow, by our tests."], "caution": "Some of these results are doubtful; see the notes after them.", "values": {"electronic_permittivity": 4.97, "refractive_index": 2.23, "principal_refractive_indices": [2.205, 2.205, 2.279], "birefringence": 0.074, "reflectance_below_the_gap": 0.145, "electronic_polarisability_Å3_per_formula_unit": 20.1, "electronic_permittivity_tensor": [[4.86, 0, 0], [0, 4.86, 0], [0, 0, 5.19]], "born_charges_e": [{"site": "La1", "mean": 3.87, "tensor": [[3.83, -0.17, 0], [0.17, 3.83, 0], [0, 0, 3.95]]}, {"site": "La2", "mean": 3.93, "tensor": [[3.73, -0.13, 0], [-0.13, 3.73, 0], [0, 0, 4.34]]}, {"site": "P", "mean": 2.58, "tensor": [[1.65, 0, 0], [0, 3.23, -0.16], [0, 0.12, 2.87]]}, {"site": "S1", "mean": -1.64, "tensor": [[-0.88, -0.08, -0.36], [-0.01, -2.36, 0], [-0.46, -0.07, -1.67]]}, {"site": "S2", "mean": -1.61, "tensor": [[-2.09, -0.22, 0.07], [-0.27, -0.89, 0], [0.05, -0.07, -1.84]]}]}, "structure": {"origin_choice": 2, "cell": {"a": 11.003, "c": 19.516}, "sites": [["La", "8a", 0, 0.25, 0.375], ["La", "8b", 0, 0.25, 0.125], ["P", "16e", 0.0363, 0, 0.25], ["S", "32g", 0.0703, 0.0017, 0.8356], ["S", "32g", 0.095, 0.112, 0.0018]], "relaxed_in": "r²SCAN+rVV10", "starting_structure": "a calculated one from the Materials Project"}, "ground_state": {"method": "r²SCAN+rVV10", "program": "dft", "energy_above_hull_meV_per_atom": 0, "magnetic_order": "none"}, "notes_on_the_results": {"notes": ["The field's k-mesh was a little too coarse. So HSE06's response is corrected by two thirds of the change that r²SCAN shows from that mesh to a converged one, since HSE06's electronic permittivity changed by about that share in our tests. Uncorrected, the mean electronic permittivity is 4.94.", "The remaining notes are on the crystal's structure and ground state.", "Learned potentials relaxed some other structures of this formula and put them higher, and DFT didn't calculate them, so one may still be lower."]}, "run_times": {"this_property": ["HSE06 single point (48 atoms, 9 k-points): 49 s on 16 vCPUs (AMD EPYC).", "HSE06 DFPT permittivity and Born charges with their ground state (48 atoms, 9 k-points): 37 min on 32 vCPUs (AMD EPYC).", "r²SCAN DFPT permittivity and Born charges with their ground state (48 atoms, 9 k-points): 3.5 min on 16 vCPUs (AMD EPYC).", "r²SCAN DFPT permittivity and Born charges with their ground state (48 atoms, 16 k-points, further k-points of its own for the field's response): 52 s on 16 vCPUs (AMD EPYC).", "Together these used 21 vCPU-hours."]}}